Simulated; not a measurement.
{"material": "amorphous Al₀.₉Ge₀.₁O₁.₅₅ on Ge", "family": "amorphous insulators on silicon, germanium and other cubic channels", "design": {"channel": "Ge", "host": "Al", "guest": "Ge", "share": 0.1, "nitrogen": 0}, "what": "one cell of amorphous Al₀.₉Ge₀.₁O₁.₅₅", "formula": "Al44Ge5O76", "method": "Quenched from the melt with the learned potential PET-MAD, which also gave the vibrations, and relaxed with its cell in r²SCAN (our DFT code). The gap with vibrations is from one snapshot, so its difference from the gap at rest is noisy. A gap is at Γ. It passes over one filled level for every 20 anions, and up to as many empty ones that are spread over fewer than ten atoms. Our DFT code is version 0.2.0, and VASP is version 6.6.1, in our patched build r10. PET-MAD gives forces in two ways, as the gradient of its energy and by a quicker direct prediction, which needn't agree with it. This cell was quenched with the gradient, and the glasses in the method's own check against measurements with the direct forces. The optical permittivity is from r²SCAN in VASP.", "check_against_measurements": {"summary": "This method failed its check, against internal photoemission from one group on 12 channels and photoemission from seven groups on silicon. Between channels, a change in the insulator's conduction edge over the channel's valence edge was 0.68 eV off (root mean square), where 0.5 was allowed and predicting no change gives 0.70. A change of insulator was 0.69 eV off for electrons, against 0.64, and 0.87 for holes, against 0.92. Without silica, both were about twice as far off as predicting no change. Against internal photoemission, the conduction edges of insulators other than silica lay 0.5 eV too low on silicon, on average, and 0.5 eV too high on germanium. Barriers for holes were 0.7 eV too high on average, and Al₂O₃'s and HfO₂'s on silicon 0.9 to 2.3 eV too high. Nine of the alloy channels weren't compared, SiGe among them. The channel's gap, which the barrier for electrons subtracts, is unchecked, as are the density, the permittivity and the bonds.", "properties": {}}, "caveats": ["By our own rule, a cell is partly crystallised if its cations' strongest Bragg peak is over half a perfect crystal's. Glassy ones have 0.15 to 0.4 of it, and some lie between.", "The hybrid's gaps of these glasses can miss those of real films by about 2 eV either way. Silica's is 9.9 eV against a measured 8.9 (Afanas'ev and Stesmans, 2000)."], "quench_ps": 14.1, "partly_crystallised": false, "density_g_cm3": 3.104, "optical_permittivity_zz": 2.708, "gap_ev": {"r2scan": 3.795, "hse06": 4.944, "dielectric_dependent_pbe0": 6.94, "dielectric_dependent_pbe0_with_vibrations": 6.73}, "cations": {"Al": {"anions_around": 4.455, "median_bond_angstrom": 1.805}, "Ge": {"anions_around": 4.2, "median_bond_angstrom": 1.779}}, "largest_force_left_ev_angstrom": 0.042, "structure_from_learned_potential": {"lattice_angstrom": [[11.401, 0.0, 0.0], [0.0, 11.401, 0.0], [0.0, 0.0, 11.401]], "sites_fractional": [["O", 0.9852, 0.0357, 0.8673], ["O", 0.0534, 0.4403, 0.4], ["O", 0.2037, 0.5286, 0.6038], ["O", 0.2758, 0.3133, 0.3972], ["Al", 0.0098, 0.0639, 0.7001], ["Ge", 0.9364, 0.021, 0.4409], ["Al", 0.2951, 0.7468, 0.5033], ["Al", 0.4325, 0.772, 0.2943], ["O", 0.4462, 0.534, 0.0851], ["O", 0.8098, 0.9459, 0.494], ["Al", 0.3325, 0.3043, 0.7438], ["Al", 0.9392, 0.1885, 0.8622], ["Ge", 0.512, 0.0892, 0.5295], ["O", 0.1564, 0.9925, 0.7044], ["O", 0.9865, 0.8107, 0.8839], ["O", 0.0044, 0.3995, 0.6353], ["O", 0.47, 0.4652, 0.4298], ["Al", 0.6797, 0.6454, 0.7595], ["Al", 0.1156, 0.8499, 0.6635], ["Al", 0.596, 0.5503, 0.3776], ["O", 0.8891, 0.5543, 0.2533], ["Al", 0.3281, 0.4314, 0.1124], ["Al", 0.4583, 0.4855, 0.7962], ["Al", 0.929, 0.9462, 0.2125], ["O", 0.2731, 0.6165, 0.419], ["Al", 0.1055, 0.253, 0.0809], ["Al", 0.5637, 0.7868, 0.0725], ["Al", 0.595, 0.5032, 0.0969], ["O", 0.5234, 0.864, 0.2042], ["O", 0.6453, 0.4837, 0.2436], ["O", 0.4254, 0.0976, 0.2326], ["O", 0.0342, 0.9389, 0.3515], ["O", 0.0984, 0.7073, 0.237], ["Al", 0.207, 0.5841, 0.7522], ["O", 0.3574, 0.6051, 0.8147], ["Ge", 0.8137, 0.8775, 0.6323], ["O", 0.8887, 0.0875, 0.2985], ["O", 0.4612, 0.1754, 0.0137], ["Al", 0.1528, 0.4472, 0.9408], ["Ge", 0.7468, 0.4208, 0.8271], ["O", 0.6362, 0.8964, 0.9857], ["O", 0.6337, 0.085, 0.1598], ["O", 0.1877, 0.7339, 0.7243], ["Al", 0.3592, 0.525, 0.5375], ["Al", 0.6525, 0.8447, 0.8429], ["Al", 0.1689, 0.8186, 0.1446], ["Al", 0.1117, 0.316, 0.6925], ["O", 0.5991, 0.1159, 0.6484], ["Al", 0.5153, 0.2166, 0.1585], ["O", 0.8455, 0.9854, 0.0633], ["O", 0.2061, 0.3953, 0.7978], ["O", 0.9638, 0.8967, 0.6617], ["O", 0.0459, 0.9169, 0.1045], ["O", 0.7623, 0.7288, 0.6296], ["O", 0.8709, 0.3314, 0.8695], ["O", 0.4063, 0.4293, 0.6599], ["O", 0.2229, 0.4705, 0.2285], ["O", 0.2169, 0.1279, 0.0921], ["Al", 0.3381, 0.6604, 0.0341], ["O", 0.3216, 0.7063, 0.1954], ["Al", 0.1568, 0.3653, 0.3192], ["Al", 0.9423, 0.6857, 0.2086], ["Al", 0.4038, 0.7472, 0.7478], ["O", 0.8546, 0.1354, 0.7345], ["O", 0.5878, 0.2675, 0.2945], ["O", 0.732, 0.5321, 0.457], ["O", 0.7819, 0.5267, 0.7134], ["Al", 0.3143, 0.184, 0.9758], ["O", 0.4019, 0.3253, 0.1999], ["O", 0.168, 0.8373, 0.5167], ["O", 0.4487, 0.2191, 0.4716], ["O", 0.0906, 0.5707, 0.8594], ["O", 0.2391, 0.2568, 0.6221], ["O", 0.0404, 0.4062, 0.0391], ["Al", 0.5624, 0.2613, 0.9249], ["O", 0.0059, 0.1041, 0.5436], ["O", 0.0624, 0.2, 0.7702], ["O", 0.533, 0.6824, 0.3567], ["Al", 0.2922, 0.1851, 0.4926], ["Al", 0.7136, 0.3463, 0.2588], ["O", 0.9377, 0.6657, 0.0495], ["O", 0.4376, 0.3449, 0.8601], ["Al", 0.0594, 0.693, 0.9474], ["O", 0.8647, 0.8129, 0.2353], ["O", 0.2402, 0.3202, 0.0148], ["O", 0.7534, 0.7223, 0.8724], ["O", 0.3925, 0.677, 0.5998], ["O", 0.5665, 0.004, 0.4171], ["Al", 0.4424, 0.3272, 0.3563], ["Al", 0.2197, 0.6162, 0.2756], ["O", 0.0685, 0.263, 0.2365], ["Al", 0.915, 0.2397, 0.2635], ["Al", 0.2755, 0.0743, 0.2276], ["Al", 0.6975, 0.0323, 0.0321], ["Al", 0.1964, 0.9284, 0.3877], ["O", 0.6019, 0.3463, 0.0528], ["O", 0.5626, 0.7483, 0.7605], ["O", 0.667, 0.1244, 0.9113], ["Al", 0.8924, 0.4851, 0.3843], ["Al", 0.5469, 0.0072, 0.2651], ["O", 0.8217, 0.3012, 0.1512], ["O", 0.8379, 0.3358, 0.3614], ["Al", 0.7916, 0.6433, 0.0009], ["O", 0.9736, 0.205, 0.0159], ["O", 0.233, 0.0834, 0.3834], ["O", 0.7839, 0.4873, 0.975], ["O", 0.7269, 0.9384, 0.7452], ["O", 0.3466, 0.8475, 0.3991], ["Al", 0.8935, 0.3607, 0.0239], ["Al", 0.7049, 0.1345, 0.7559], ["O", 0.4442, 0.7568, 0.9874], ["O", 0.6561, 0.6561, 0.0784], ["O", 0.3165, 0.1536, 0.8212], ["Al", 0.8097, 0.5916, 0.5732], ["O", 0.2511, 0.5338, 0.0177], ["O", 0.6568, 0.2994, 0.7934], ["Al", 0.0653, 0.4988, 0.5426], ["Al", 0.3069, 0.0233, 0.7274], ["Ge", 0.9644, 0.9318, 0.9708], ["O", 0.604, 0.5241, 0.8281], ["O", 0.3643, 0.0616, 0.5848], ["O", 0.1919, 0.7482, 0.0105], ["O", 0.3774, 0.895, 0.7603], ["O", 0.2332, 0.9264, 0.2297], ["O", 0.9443, 0.5897, 0.5074]]}, "structure_after_r2scan": {"lattice_angstrom": [[11.236, 0.239, -0.12], [0.239, 11.57, -0.125], [-0.12, -0.125, 11.392]], "sites_fractional": [["O", 0.009, 0.0348, 0.872], ["O", 0.053, 0.4453, 0.3968], ["O", 0.2, 0.5366, 0.6077], ["O", 0.278, 0.3157, 0.3988], ["Al", 0.0109, 0.0625, 0.6986], ["Ge", 0.9326, 0.0179, 0.441], ["Al", 0.306, 0.7465, 0.4994], ["Al", 0.4326, 0.7707, 0.2895], ["O", 0.4414, 0.5341, 0.0874], ["O", 0.8115, 0.9406, 0.4951], ["Al", 0.3317, 0.3042, 0.7445], ["Al", 0.9449, 0.1835, 0.8648], ["Ge", 0.5172, 0.0851, 0.527], ["O", 0.1628, 0.9967, 0.6973], ["O", 0.9744, 0.8105, 0.8848], ["O", 0.0029, 0.3992, 0.6266], ["O", 0.4725, 0.4634, 0.4345], ["Al", 0.6758, 0.6409, 0.7625], ["Al", 0.1259, 0.8546, 0.6634], ["Al", 0.5938, 0.5476, 0.3806], ["O", 0.8837, 0.5678, 0.2559], ["Al", 0.3275, 0.4304, 0.1121], ["Al", 0.4564, 0.4822, 0.7975], ["Al", 0.9264, 0.9508, 0.2091], ["O", 0.2753, 0.6165, 0.4198], ["Al", 0.1097, 0.2567, 0.0791], ["Al", 0.5581, 0.7866, 0.0642], ["Al", 0.5937, 0.5073, 0.0977], ["O", 0.5208, 0.858, 0.2007], ["O", 0.6419, 0.4826, 0.245], ["O", 0.4237, 0.0918, 0.2352], ["O", 0.0354, 0.937, 0.3525], ["O", 0.0958, 0.7119, 0.2392], ["Al", 0.2045, 0.5945, 0.7541], ["O", 0.3548, 0.6025, 0.8209], ["Ge", 0.8175, 0.8732, 0.6339], ["O", 0.8905, 0.0915, 0.2977], ["O", 0.4671, 0.1838, 0.0187], ["Al", 0.1472, 0.4482, 0.9366], ["Ge", 0.7445, 0.4191, 0.8259], ["O", 0.6266, 0.896, 0.981], ["O", 0.6307, 0.0748, 0.1617], ["O", 0.2024, 0.7453, 0.7366], ["Al", 0.3578, 0.5254, 0.5416], ["Al", 0.6506, 0.8426, 0.8377], ["Al", 0.1704, 0.8156, 0.1479], ["Al", 0.1068, 0.3119, 0.6906], ["O", 0.6058, 0.114, 0.6456], ["Al", 0.5105, 0.2035, 0.1693], ["O", 0.8432, 0.9906, 0.0562], ["O", 0.1997, 0.3889, 0.7978], ["O", 0.9699, 0.8966, 0.664], ["O", 0.0452, 0.917, 0.1055], ["O", 0.7662, 0.7281, 0.6345], ["O", 0.8702, 0.3256, 0.8668], ["O", 0.403, 0.4268, 0.6611], ["O", 0.2229, 0.4729, 0.2289], ["O", 0.2222, 0.1288, 0.0888], ["Al", 0.3329, 0.6548, 0.0297], ["O", 0.3165, 0.7067, 0.1952], ["Al", 0.1589, 0.3703, 0.3166], ["Al", 0.9372, 0.6944, 0.2122], ["Al", 0.393, 0.7491, 0.757], ["O", 0.8556, 0.1237, 0.7437], ["O", 0.5931, 0.2648, 0.2938], ["O", 0.7326, 0.5322, 0.4594], ["O", 0.779, 0.523, 0.7127], ["Al", 0.3182, 0.1839, 0.9754], ["O", 0.4033, 0.3246, 0.2028], ["O", 0.1761, 0.8379, 0.5178], ["O", 0.4528, 0.214, 0.4677], ["O", 0.0863, 0.5762, 0.8546], ["O", 0.239, 0.2556, 0.6205], ["O", 0.0386, 0.4062, 0.0349], ["Al", 0.5656, 0.2667, 0.9292], ["O", 0.9978, 0.1036, 0.5445], ["O", 0.0598, 0.1989, 0.7656], ["O", 0.5288, 0.6788, 0.3587], ["Al", 0.2943, 0.1864, 0.4899], ["Al", 0.7124, 0.3453, 0.2525], ["O", 0.936, 0.6674, 0.0529], ["O", 0.4369, 0.3464, 0.8615], ["Al", 0.0513, 0.6947, 0.9495], ["O", 0.8581, 0.8243, 0.2322], ["O", 0.2425, 0.3198, 0.0156], ["O", 0.7496, 0.7175, 0.8756], ["O", 0.3925, 0.673, 0.6054], ["O", 0.5707, 0.9958, 0.4156], ["Al", 0.4444, 0.3272, 0.3606], ["Al", 0.2188, 0.6172, 0.2763], ["O", 0.0736, 0.2662, 0.2347], ["Al", 0.92, 0.2407, 0.2634], ["Al", 0.2715, 0.0716, 0.2268], ["Al", 0.6901, 0.029, 0.0281], ["Al", 0.1994, 0.9304, 0.3895], ["O", 0.6136, 0.3611, 0.043], ["O", 0.5573, 0.7448, 0.762], ["O", 0.6636, 0.1262, 0.9121], ["Al", 0.8882, 0.4916, 0.3813], ["Al", 0.5488, 0.9967, 0.2644], ["O", 0.8239, 0.3, 0.1479], ["O", 0.8405, 0.3426, 0.3564], ["Al", 0.7902, 0.6404, 0.0026], ["O", 0.9778, 0.2062, 0.0163], ["O", 0.2311, 0.0848, 0.3831], ["O", 0.7918, 0.489, 0.9705], ["O", 0.728, 0.9322, 0.7472], ["O", 0.3504, 0.8468, 0.3984], ["Al", 0.8919, 0.3591, 0.0216], ["Al", 0.7043, 0.1392, 0.7595], ["O", 0.4337, 0.7532, 0.9844], ["O", 0.6522, 0.6546, 0.0776], ["O", 0.323, 0.1555, 0.8202], ["Al", 0.811, 0.5904, 0.5779], ["O", 0.2441, 0.5318, 0.0178], ["O", 0.656, 0.2983, 0.7926], ["Al", 0.0647, 0.4987, 0.542], ["Al", 0.3135, 0.0271, 0.7245], ["Ge", 0.9666, 0.9356, 0.9679], ["O", 0.6027, 0.5218, 0.8277], ["O", 0.3701, 0.0625, 0.5824], ["O", 0.1864, 0.7462, 0.0107], ["O", 0.3838, 0.8994, 0.7628], ["O", 0.2341, 0.9268, 0.2294], ["O", 0.9437, 0.5939, 0.509]]}, "run_times": ["r²SCAN and HSE06 on the channel's crystal in our DFT code (8 atoms): 44 s on 16 vCPUs (Intel Xeon).", "melt and quench of the insulator on the channel with PET-MAD, 10 runs (257 atoms): 983 to 1,612 s each on 16 vCPUs (AMD EPYC).", "r²SCAN relaxation of the stack in our DFT code, 10 runs (257 atoms): 194 to 451 s each on 16 vCPUs (AMD EPYC, Intel Xeon).", "melt, quench and vibrations of the glass with PET-MAD, on its energy's gradient, 6 runs (125 atoms): 3,855 to 4,158 s each on 4 vCPUs (AMD EPYC).", "r²SCAN relaxation of the glass in our DFT code, 6 runs (125 atoms): 83 to 126 s each on 16 vCPUs (AMD EPYC).", "levels of the glass in our DFT code, once with HSE06 and twice with dielectric-dependent PBE0, 6 runs (125 atoms): 163 to 224 s each on 16 vCPUs (AMD EPYC)."]}